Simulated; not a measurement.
{"formula": "TiPt0.75Ir2.25", "space_group": "Pm-3m", "property": "random alloy", "of": {"alloy": "Ti(Pt1-xIrx)3", "x": 0.75}, "method": {"name": "r²SCAN on a special quasirandom cell of 64 atoms, at 0 K and without the entropy of mixing", "program": "The DFT code, and icet 4.0 for the arrangement", "known_error": "We have no test on such alloys, and in our tests on eight alloys of two metals, the mixing energy missed the measured or fitted one by 17 meV per atom on average, and by 48 in Cu–Au."}, "notes": ["Neither end member was found to have moments, and the cell was calculated without spin.", "The distances are means over each shared site's 12 nearest atoms.", "The formation energy is relative to ω-Ti (lower in r²SCAN than its usual form), fcc Ir and fcc Pt.", "Our list of phases has no other structure of this formula, so none was compared."], "values": {"mixing_energy_meV_per_atom": -17.4, "interaction_parameter_eV_per_shared_site": -0.123, "formation_energy_eV_per_atom": -0.833, "density_g_per_cm3": 18.04, "volume_Å3_per_atom": 14.42, "volume_above_vegards_law_percent": -0.3, "mean_nearest_neighbour_distances_Å": {"Ti–Pt": 2.75, "Ti–Ir": 2.73, "Pt–Pt": 2.75, "Pt–Ir": 2.74, "Ir–Ir": 2.73}}, "structure": {"cell": {"a": 3.864}, "sites": [["Ti", "1a", 0, 0, 0], [{"Pt": 0.25, "Ir": 0.75}, "3c", 0, 0.5, 0.5]], "relaxed_in": "r²SCAN", "starting_structure": "one between the relaxed TiPt3 and TiIr3, both begun in the structure of TiPt3, which is a measured one from the Crystallography Open Database"}, "ground_state": {"method": "r²SCAN", "program": "dft", "energy_above_hull_meV_per_atom": 0}, "notes_on_the_results": {"notes": ["Among measured and predicted phases the hull is of Ti2Ir5Pt (Pbam) and TiPt3 (P6_3/mmc), and lies 13 meV per atom below the end members in this structure, from which the mixing energy is taken. The alloy lies below that hull.", "The mixing energy takes the end members on the cell's own k-points, and would be −17.5 meV per atom with them on their usual meshes. In our tests on small cells of metals, the k-points left errors of up to 4 meV per atom in the mixing energy.", "The structure is the supercell's average, in TiPt3's symmetry, and the atoms lie up to 0.07 Å from its sites. A learned potential took the relaxation's first steps, and DFT finished it."]}, "run_times": {"this_property": ["r²SCAN single point, 16 runs: from 4 s (4 atoms, 9×9×9 k-mesh, light settings) to 12 s (8 atoms, 432 k-points, spin-polarised, light settings) on 4 vCPUs (AMD EPYC), summing to 94 s.", "r²SCAN single point (64 atoms, 5×5×5 k-mesh): 5.4 min on 16 vCPUs (AMD EPYC).", "r²SCAN relaxation, 4 runs (4 atoms): from 5 s (686 k-points, 4 steps) to 12 s (3,456 k-points, 4 steps) on 4 vCPUs (AMD EPYC), summing to 32 s.", "r²SCAN relaxation (64 atoms, 48 k-points, 4 steps): 4.4 min on 16 vCPUs (AMD EPYC).", "r²SCAN single point with band energies, 2 runs (4 atoms, 686 k-points, bands at 140 k-points): 6 s each on 4 vCPUs (AMD EPYC).", "r²SCAN single point with density of states (4 atoms, 2,916 k-points): 7 s on 4 vCPUs (AMD EPYC).", "r²SCAN+SOC single point with density of states (4 atoms, 2,916 k-points): 6 s on 16 vCPUs (AMD EPYC).", "The learned potential PET-MAD, first guess at the structure, which DFT may not use (4 atoms): 12 s on 4 vCPUs (AMD EPYC).", "The learned potential PET-MAD, relaxations of the shaken end members, with the choice of their supercell (64 atoms): 43 s on 4 vCPUs (AMD EPYC).", "icet and the learned potential PET-MAD, search for a special quasirandom structure, and its relaxation to start DFT from (64 atoms): 39 s on 4 vCPUs (AMD EPYC).", "Together these used 2.9 vCPU-hours.", "Of these, the runs added for a random alloy's supercell (methods run: r²SCAN, a learned potential) used 2.9 vCPU-hours.", "A calculation may also rest on runs that weren't added for it.", "Its runs, timed or not, include those on its pure end members."]}}